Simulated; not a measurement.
{"formula": "WO3N2H4", "space_group": "P3_221", "property": "lattice thermal conductivity", "of": {"temperature_K": 600}, "method": {"name": "the phonons' Boltzmann equation by relaxation times, with three-phonon and isotope scattering, and wave-like tunnelling between branches, on forces from r²SCAN+U+rVV10", "program": "The DFT code and phono3py 4.13, with our own scripts for the force constants", "known_error": "In our tests near 300 K, some in PBEsol, crystals that were too anharmonic for this method or had imaginary modes came out at 0.3 to 4 times the measured value."}, "notes": ["Hydrogen's zero-point motion is large, and its effect on the force constants is left out. An element's sites are numbered in the order in which the structure lists them.", "Wavevectors q are in the reciprocal axes of the conventional cell.", "The values leave out spin–orbit coupling.", "The remaining notes are on the crystal's structure and ground state.", "In our tests on oxides, the gap in r²SCAN with a U missed measured ones by 0.5 eV on average, and was about as often too wide as too narrow.", "With spin–orbit coupling a gap in r²SCAN+U+rVV10 is usually too narrow, so it needn't be nearer the real one than the gap without."], "caution": "Some of these results are doubtful; see the notes after them.", "structure": {"cell": {"a": 5.749, "c": 9.195}, "sites": [["W", "3a", 0.1915, 0, "2/3"], ["O", "3b", 0.7995, 0, "1/6"], ["O", "6c", 0.2378, 0.4936, 0.2527], ["N", "6c", 0.006, 0.2567, 0.7547], ["H", "6c", 0.1242, 0.4512, 0.7199], ["H", "6c", 0.184, 0.3883, 0.9457]], "relaxed_in": "r²SCAN+U+rVV10 (U = 3 eV on W)", "starting_structure": "a measured one from the Crystallography Open Database"}, "values": {}, "ground_state": {"method": "r²SCAN+U+rVV10", "program": "dft", "energy_above_hull_meV_per_atom": 101, "magnetic_order": "none"}, "notes_on_the_results": {"notes": ["The conductivity isn't settled, since the fitted force constants give imaginary phonons, among them a long sound wave of 8i cm⁻¹ at q = (0, 0, 1/12) (in the Brillouin zone of P3_221), moving the atoms mostly perpendicular to c, with 70% of its kinetic energy on W, 18% on O (12% on O2) and 11% on N, which may be the fit's error or a real instability.", "With the imaginary modes simply left out, phono3py gives 1.7 W/(m K) at 600 K, as a mean over directions, with principal values from 1.5 to 2.1. That is by relaxation times and tunnelling, and without four-phonon scattering. It may be far off, and counts as no value. In our test in DFT, five real crystals with modes of up to 110i cm⁻¹ came out at 0.3 to 1.9 times their measured conductivities.", "Its harmonic spectrum, by frozen waves, leaves it unsettled whether any mode is imaginary. The lowest came out at 8i cm⁻¹ at Γ."]}, "run_times": {"this_property": ["Drawing of randomly displaced supercells: 3 s on 4 vCPUs (AMD EPYC).", "r²SCAN+U+rVV10 single point, 52 runs: from 8 s (90 atoms, 6 k-points) to 28 s (120 atoms, 6 k-points) on 16 vCPUs (AMD EPYC), summing to 13 min.", "r²SCAN+U DFPT permittivity and Born charges with their ground state (30 atoms, 48 k-points, further k-points of its own for the field's response): 24 s on 16 vCPUs (AMD EPYC).", "phono3py, harmonic phonons, after a fit of force constants to given forces (30 atoms, 147 q-points): 2.6 min on 16 vCPUs (AMD EPYC).", "phono3py, phonon Boltzmann transport by relaxation times with three-phonon scattering, after a fit of force constants to given forces (30 atoms, 147 q-points): 4.0 min on 16 vCPUs (AMD EPYC).", "Together these used 5.4 vCPU-hours."]}}